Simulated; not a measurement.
{"guest": "I", "face": "Mo₃Si(110)", "about": "I in place of Mo, from the face inwards. That bears on whether it gathers at the face of a growing film of Mo3Si, or is buried in it. The face was cut from the crystal with a = 4.89 Å, with Si outermost.", "method": "Plane-wave PAW DFT in VASP 6.6.1, with its usual datasets at 450 eV. rev-vdW-DF2 made the structures, from the proposals of the learned potential PET-MAD. RPBE, BEEF-vdW and r²SCAN+rVV10 are single points on those, with all lengths scaled to each one's own lattice. The face is an ideal one, in a small cell with no other defect, and energies are electronic unless they say otherwise. The slab is Mo36Si16, 10.1 Å thick with its lowest 16 atoms held, in a cell of 0.68 nm² by 23.9 Å. Its k-mesh is 3×3 for structures and 4×4 shifted for energies, which are extrapolated from a Gaussian smearing of 0.2 eV, and have a dipole correction. The slab's runs have no spin, and each state was tested for a magnet from one start in rev-vdW-DF2. Against rev-vdW-DF2's, lengths are +0.8% in RPBE, +0.4% in BEEF-vdW, -0.2% in r²SCAN+rVV10. The guest is counted from HI less ½ H2, in the gas, and the atom that it replaces from solid Mo, which needn't be in equilibrium with this compound.", "search": "One Mo atom was replaced in each of 4 of its planes. At each site, PET-MAD relaxed 32 starts up to 1.5 Å off the site, and DFT the lowest one or two that stayed within 2.4 Å of it and left the other atoms on theirs. Any structure in which whole planes of the film had slid was set aside, even if lower, since these values are for the unfaulted film. The guest may be lower between the atoms, on top of the face, or where a neighbour has filled the site, none of which is sought here, and nor is any barrier.", "known_errors": ["Our check against measurements, mostly quoted ones, had only lone atoms in pure metals, with no halogen and only two on a lattice site. It added the interstitials' zero-point energies. For the deepest H's energy against the enthalpy of solution in the bulk, in 14 cases (H), rev-vdW-DF2 was off by a mean 0.11 eV (24% of their mean size), and by 21% in the changes between them, which met our mark. The first figure is 42% in RPBE, 52% in BEEF-vdW and 23% in r²SCAN+rVV10. For the face's state against the deepest, beside the enthalpy of segregation, in 15 cases (C, S, Si and H), rev-vdW-DF2 was off by a mean 0.29 eV (23% of their mean size), and by 56% in the changes between them, which missed our mark. The first figure is 25% in RPBE, 25% in BEEF-vdW and 30% in r²SCAN+rVV10. Those on a lattice site were off by 0.70 eV (50%) and 0.75 eV (79%), against measurements that we had marked beforehand as weak.", "In random samples, the differences between a case's states and tops moved by a mean 0.01 eV (1% of their mean size) and at most 0.10 eV, in 174 cases, with two more k-points each way in rev-vdW-DF2. Lone atoms' formation energies then moved by a mean 0.01 eV (1% of their mean size) and at most 0.14 eV, in 171 cases. The Bader charges' grid wasn't tested.", "Our DFT code, a second code with its own datasets, differed on the energies between states and tops by a mean 0.02 eV (1% of their mean size) and at most 0.14 eV, in 122 cases, and in r²SCAN+rVV10 by a mean 0.02 eV (1% of their mean size) and at most 0.15 eV, in 122 cases. It didn't repeat the formation energies.", "On lattice sites, a larger slab moved those differences in rev-vdW-DF2 by a mean 0.11 eV (13% of their mean size) and at most 0.53 eV, in 18 cases, and the formation energies by a mean 0.09 eV (5% of their mean size) and at most 0.59 eV, in 20 cases.", "Between the atoms, a larger slab moved those differences in rev-vdW-DF2 by a mean 0.08 eV (4% of their mean size) and at most 0.37 eV, in 9 cases, and the formation energies by a mean 0.05 eV (4% of their mean size) and at most 0.20 eV, in 9 cases.", "With three times the starts, on the same potential, 1 of 119 states and 1 of 15 tops were new or over 0.05 eV lower."], "sites": [{"site_under_the_outermost_atoms_Å": 0.6, "the_guest_lies": "beside or over the vacancy, rather than in it", "formation_energy_eV": {"rev-vdW-DF2": 0.74, "RPBE": 1.41, "BEEF-vdW": 1.08, "r²SCAN+rVV10": 1.04, "range": "0.67 eV, 63% of their mean size", "signs": "agree"}, "energy_over_that_at_4.1_Å_eV": {"rev-vdW-DF2": -4.23, "RPBE": -4.24, "BEEF-vdW": -4.22, "r²SCAN+rVV10": -4.57, "range": "0.35 eV, 8% of their mean size", "signs": "agree"}, "in_rev-vdW-DF2": {"move_off_the_site_Å": 2.17, "height_over_the_clean_face's_outermost_atoms_Å": 0.97, "nearest_neighbours_Å": {"Si": [2.86, 2.89, 3.08], "Mo": [2.96, 2.97]}, "bader_charge_e": -0.25, "largest_move_of_a_film_atom_Å": 0.14, "it_and_its_neighbours_Å": "I 0.00 0.00 0.97; Si 0.69 2.58 -0.05; Si -2.22 -1.55 -0.05; Mo 1.51 0.42 -1.54; Mo 0.09 -1.59 -1.54; Si 2.36 -1.70 -0.04"}}, {"site_under_the_outermost_atoms_Å": 1.5, "the_guest_lies": "beside or over the vacancy, rather than in it", "formation_energy_eV": {"rev-vdW-DF2": 1.61, "RPBE": 2.24, "BEEF-vdW": 1.91, "r²SCAN+rVV10": 1.94, "range": "0.63 eV, 33% of their mean size", "signs": "agree"}, "energy_over_that_at_4.1_Å_eV": {"rev-vdW-DF2": -3.36, "RPBE": -3.41, "BEEF-vdW": -3.4, "r²SCAN+rVV10": -3.67, "range": "0.31 eV, 9% of their mean size", "signs": "agree"}, "in_rev-vdW-DF2": {"move_off_the_site_Å": 2.06, "height_over_the_clean_face's_outermost_atoms_Å": 0.53, "nearest_neighbours_Å": {"Si": [2.64, 2.64], "Mo": [3.03, 3.04, 3.1, 3.1]}, "bader_charge_e": -0.35, "largest_move_of_a_film_atom_Å": 0.42, "it_and_its_neighbours_Å": "I 0.00 0.00 0.53; Si -0.97 2.41 0.04; Si 0.96 -2.41 0.04; Mo 1.26 1.85 -1.52; Mo -1.26 -1.85 -1.52; Mo 2.84 -0.52 -0.59; Mo -2.85 0.51 -0.59"}}, {"site_under_the_outermost_atoms_Å": 2.4, "outcome": "No minimum was found with the guest on that site. DFT's starts ended 2 with one of the film's atoms moved by over 1.5 Å."}, {"site_under_the_outermost_atoms_Å": 4.1, "the_guest_lies": "in the site", "formation_energy_eV": {"rev-vdW-DF2": 4.97, "RPBE": 5.65, "BEEF-vdW": 5.3, "r²SCAN+rVV10": 5.61, "range": "0.68 eV, 13% of their mean size", "signs": "agree"}, "in_rev-vdW-DF2": {"move_off_the_site_Å": 0.38, "height_over_the_clean_face's_outermost_atoms_Å": -4.06, "nearest_neighbours_Å": {"Mo": [2.53, 2.57, 2.78, 2.83, 2.84, 2.92], "Si": [2.72, 2.91, 2.95, 3.04]}, "bader_charge_e": -0.38, "largest_move_of_a_film_atom_Å": 0.36, "it_and_its_neighbours_Å": "I 0.00 0.00 -4.06; Mo -1.26 1.36 -5.78; Mo 1.72 -0.70 -2.28; Si -0.71 -2.43 -3.06; Mo -1.33 -1.68 -5.83; Mo -2.75 -0.67 -4.06; Mo 1.59 -2.17 -4.98; Si 0.90 -0.15 -6.83; Mo -1.34 -0.14 -1.47; Si -2.04 1.92 -3.14; Si 2.24 1.86 -3.19"}}], "doubts": ["Some of these results are doubtful; see the notes after them."], "notes_on_the_results": {"doubts": ["The state at 0.6 Å isn't the lowest that was found. A structure with the guest over 2.4 Å from the site lies 0.52 eV lower, in rev-vdW-DF2 on the structures' mesh, and such structures weren't sought for themselves.", "The state at 1.5 Å isn't the lowest that was found. A structure with the guest over 2.4 Å from the site lies 0.64 eV lower, in rev-vdW-DF2 on the structures' mesh, and such structures weren't sought for themselves."]}, "run_times": ["rev-vdW-DF2 single points on a crystal at several volumes in VASP, 2 runs (1 to 8 atoms): 353 to 710 s each on 16 vCPUs (AMD EPYC).", "RPBE single points on a crystal at several volumes in VASP, 2 runs (1 to 8 atoms): 25 to 120 s each on 16 vCPUs (AMD EPYC).", "BEEF-vdW single points on a crystal at several volumes in VASP, 2 runs (1 to 8 atoms): 420 to 517 s each on 16 vCPUs (AMD EPYC, Intel Xeon).", "r²SCAN+rVV10 single points on a crystal at several volumes in VASP, 2 runs (1 to 8 atoms): 94 to 455 s each on 16 vCPUs (AMD EPYC).", "a search with the learned potential PET-MAD, 5 runs (52 atoms): 41 to 120 s each on 16 vCPUs (AMD EPYC).", "rev-vdW-DF2 relaxation of a slab in VASP, with the learned potential PET-MAD choosing the steps, 9 runs (52 atoms): 639 to 5,755 s each on 16 vCPUs (AMD EPYC, Intel Xeon).", "rev-vdW-DF2 single point on a slab in VASP, with Bader's charges by critic2, 4 runs (52 atoms): 709 to 939 s each on 16 vCPUs (AMD EPYC).", "RPBE, BEEF-vdW and r²SCAN+rVV10 single points on a slab in VASP, 4 runs (52 atoms): 2,383 to 3,400 s each on 16 vCPUs (AMD EPYC).", "rev-vdW-DF2 test for spin in VASP, 4 runs (52 atoms): 1,137 to 2,420 s each on 16 vCPUs (AMD EPYC, Intel Xeon).", "rev-vdW-DF2 relaxation of a molecule, and its single points in four functionals, in VASP, 2 runs (2 atoms): 132 to 291 s each on 16 vCPUs (AMD EPYC, Intel Xeon)."]}